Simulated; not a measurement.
{"formula": "TlPu(CO3)2", "space_group": "C2/c", "property": "Bader charges", "method": {"name": "r²SCAN+U (U = 1 eV on Pu), with Bader's analysis of the density", "program": "our DFT code", "known_error": "In our tests on over 100 crystals, our DFT code's and VASP's mean charges of an element differed by 0.01 e in the median, and by about 0.3 e at most, in perchlorates, where our DFT code's match a calculation with all the electrons."}, "notes": ["A Bader charge is not an oxidation state: in a salt it's usually smaller, and in an alloy it also counts how the atoms share the space.", "Our own script averages the atoms' charges, and gives any maximum of the density on a bond between two like atoms of a non-metal or metalloid to those atoms.", "The values leave out spin–orbit coupling.", "The remaining notes are on the crystal's structure and ground state.", "With spin–orbit coupling a gap in r²SCAN+U is usually too narrow, so it needn't be nearer the real one than the gap without.", "r²SCAN+U can choose the wrong magnetic order, or give one to a crystal that really has none."], "caution": "The crystal's structure or ground state is in some doubt; see the notes after the results.", "values": {"mean_charges_e": {"Tl": 0.85, "Pu": 2.28, "C": 2.36, "O": -1.31}, "mean_basin_volumes_Å3": {"Tl": 29.1, "Pu": 18.1, "C": 3.1, "O": 15.2}}, "structure": {"cell": {"a": 8.981, "b": 9.703, "c": 7.133, "beta": 111.44}, "sites": [["Tl", "4e", 0, 0.1133, 0.25], ["Pu", "4e", 0, 0.6086, 0.25], ["C", "8f", 0.2268, 0.3828, 0.2564], ["O", "8f", 0.0868, 0.3818, 0.1117], ["O", "8f", 0.1731, 0.2133, 0.7248], ["O", "8f", 0.243, 0.0158, 0.6194]], "relaxed_in": "r²SCAN+U (U = 1 eV on Pu)", "starting_structure": "a calculated one from the Alexandria database"}, "ground_state": {"method": "r²SCAN+U", "program": "our DFT code", "energy_above_hull_meV_per_atom": 0, "magnetic_order": "antiferromagnetic"}, "notes_on_the_results": {"notes": ["The remaining notes are on the crystal's structure and ground state.", "The ground state's moments on plutonium are the spins alone, without the orbital moments that spin–orbit coupling brings. The real moments on plutonium, and their order, may be quite different, or they may vanish.", "The ground state's band edges weren't searched for again with spin–orbit coupling, so its gap with that may be too wide."]}, "run_times": {"this_property": ["Our DFT code, r²SCAN+U single point with Bader charges (40 atoms, 72 k-points, spin-polarised): 1.9 min on 16 vCPUs (Intel Xeon)."]}}